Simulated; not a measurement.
{"formula": "Na3CoF6", "space_group": "P2_1/c", "property": "band gap", "method": {"name": "HSE06, without phonons or spin–orbit coupling", "program": "dft", "known_error": "In our tests on 44 magnetic insulators of 3d metals, HSE06 missed the measured gap, mostly an edge of absorption, by 0.7 eV on average, and was usually too wide."}, "notes": ["Whether the gap is direct is judged in the zone of the magnetic cell, which is twice as large as the crystal's primitive cell and folds its bands.", "Excitations within a partly filled d shell can absorb light far below this gap.", "The remaining notes are on the crystal's structure and ground state.", "r²SCAN+U can choose the wrong magnetic order, or give one to a crystal that really has none."], "caution": "The crystal's structure or ground state is in some doubt; see the notes after the results.", "values": {"band_gap_eV": 4.17, "gap_type": "direct", "least_direct_gap_eV": 4.17, "sizes_of_the_largest_moments_within_atomic_spheres_μB": {"Co": 3.22, "F": 0.1}}, "structure": {"cell": {"a": 5.453, "b": 5.706, "c": 9.482, "beta": 124.54}, "sites": [["Na", "2a", 0, 0, 0], ["Na", "4e", 0.2242, 0.0618, 0.7452], ["Co", "2d", 0.5, 0, 0.5], ["F", "4e", 0.1551, 0.1804, 0.4434], ["F", "4e", 0.2632, 0.7213, 0.4312], ["F", "4e", 0.397, 0.058, 0.2742]], "relaxed_in": "r²SCAN+U (U = 2.3 eV on Co)", "starting_structure": "a calculated one from the Materials Project"}, "ground_state": {"method": "r²SCAN+U", "program": "dft", "energy_above_hull_meV_per_atom": 0, "band_gap_eV": 2.55, "magnetic_order": "antiferromagnetic", "kind_of_order_is_decided_in_this_method": false}, "notes_on_the_results": {"notes": ["The remaining notes are on the crystal's structure and ground state.", "The magnetic order is undecided, since the lowest states are too close to rank with confidence."]}, "run_times": {"this_property": ["HSE06 single point (40 atoms, 16 k-points, spin-polarised): 1.7 min on 32 vCPUs (Intel Xeon)."]}}